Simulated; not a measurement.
{"guest": "Sc", "face": "Ru(10-10)", "about": "Sc in place of Ru, from the face inwards. That bears on whether it gathers at the face of a growing film of Ru, or is buried in it.", "method": "Plane-wave PAW DFT in VASP 6.6.1, with its usual datasets at 450 eV. rev-vdW-DF2 made the structures, from the proposals of the learned potential PET-MAD. RPBE, BEEF-vdW and r²SCAN+rVV10 are single points on those, with all lengths scaled to each one's own lattice. The face is an ideal one, in a small cell with no other defect, and energies are electronic unless they say otherwise. The slab is Ru60, 10.0 Å thick with its lowest 18 atoms held, in a cell of 0.69 nm² by 23.7 Å. Its k-mesh is 3×3 for structures and 4×4 shifted for energies, which are extrapolated from a Gaussian smearing of 0.2 eV, and have a dipole correction. The slab's runs have no spin, and each state was tested for a magnet from one start in rev-vdW-DF2. Against rev-vdW-DF2's, lengths are +0.9% in RPBE, +0.8% in BEEF-vdW, -0.3% in r²SCAN+rVV10. The guest is counted from solid Sc, and the atom that it replaces from solid Ru.", "search": "One Ru atom was replaced in each of 4 of its planes. At each site, PET-MAD relaxed 32 starts up to 1.5 Å off the site, and DFT the lowest one or two that stayed within 2.4 Å of it and left the other atoms on theirs. Any structure in which whole planes of the film had slid was set aside, even if lower, since these values are for the unfaulted film. The guest may be lower between the atoms, on top of the face, or where a neighbour has filled the site, none of which is sought here, and nor is any barrier.", "known_errors": ["Our check against measurements, mostly quoted ones, had only lone atoms in pure metals, with no halogen and only two on a lattice site. It added the interstitials' zero-point energies. For the deepest H's energy against the enthalpy of solution in the bulk, in 14 cases (H), rev-vdW-DF2 was off by a mean 0.11 eV (24% of their mean size), and by 21% in the changes between them, which met our mark. The first figure is 42% in RPBE, 52% in BEEF-vdW and 23% in r²SCAN+rVV10. For the face's state against the deepest, beside the enthalpy of segregation, in 15 cases (C, S, Si and H), rev-vdW-DF2 was off by a mean 0.29 eV (23% of their mean size), and by 56% in the changes between them, which missed our mark. The first figure is 25% in RPBE, 25% in BEEF-vdW and 30% in r²SCAN+rVV10. Those on a lattice site were off by 0.70 eV (50%) and 0.75 eV (79%), against measurements that we had marked beforehand as weak.", "In random samples, the differences between a case's states and tops moved by a mean 0.01 eV (1% of their mean size) and at most 0.10 eV, in 174 cases, with two more k-points each way in rev-vdW-DF2. Lone atoms' formation energies then moved by a mean 0.01 eV (1% of their mean size) and at most 0.14 eV, in 171 cases. The Bader charges' grid wasn't tested.", "Our DFT code, a second code with its own datasets, differed on the energies between states and tops by a mean 0.02 eV (1% of their mean size) and at most 0.14 eV, in 122 cases, and in r²SCAN+rVV10 by a mean 0.02 eV (1% of their mean size) and at most 0.15 eV, in 122 cases. It didn't repeat the formation energies.", "On lattice sites, a larger slab moved those differences in rev-vdW-DF2 by a mean 0.11 eV (13% of their mean size) and at most 0.53 eV, in 18 cases, and the formation energies by a mean 0.09 eV (5% of their mean size) and at most 0.59 eV, in 20 cases.", "Between the atoms, a larger slab moved those differences in rev-vdW-DF2 by a mean 0.08 eV (4% of their mean size) and at most 0.37 eV, in 9 cases, and the formation energies by a mean 0.05 eV (4% of their mean size) and at most 0.20 eV, in 9 cases.", "With three times the starts, on the same potential, 1 of 119 states and 1 of 15 tops were new or over 0.05 eV lower."], "sites": [{"site_under_the_outermost_atoms_Å": 0.0, "the_guest_lies": "in the site", "formation_energy_eV": {"rev-vdW-DF2": -2.02, "RPBE": -1.75, "BEEF-vdW": -1.86, "r²SCAN+rVV10": -2.09, "range": "0.34 eV, 18% of their mean size", "signs": "agree"}, "energy_over_that_at_4.6_Å_eV": {"rev-vdW-DF2": -1.67, "RPBE": -1.52, "BEEF-vdW": -1.45, "r²SCAN+rVV10": -1.77, "range": "0.32 eV, 20% of their mean size", "signs": "agree"}, "in_rev-vdW-DF2": {"move_off_the_site_Å": 0.47, "height_over_the_clean_face's_outermost_atoms_Å": 0.47, "nearest_neighbours_Å": {"Ru": [2.78, 2.78, 2.78, 2.78, 2.82, 2.82, 3.02, 3.02]}, "bader_charge_e": 1.36, "largest_move_of_a_film_atom_Å": 0.08, "it_and_its_neighbours_Å": "Sc 0.00 0.00 0.47; Ru 1.34 -2.14 -0.69; Ru -1.34 -2.14 -0.69; Ru 1.34 2.14 -0.69; Ru -1.34 2.15 -0.69; Ru -2.78 0.00 -0.02; Ru 2.78 0.00 -0.02; Ru 1.33 0.00 -2.24; Ru -1.33 0.00 -2.24"}}, {"site_under_the_outermost_atoms_Å": 0.7, "the_guest_lies": "in the site", "formation_energy_eV": {"rev-vdW-DF2": -1.44, "RPBE": -1.24, "BEEF-vdW": -1.39, "r²SCAN+rVV10": -1.47, "range": "0.23 eV, 17% of their mean size", "signs": "agree"}, "energy_over_that_at_4.6_Å_eV": {"rev-vdW-DF2": -1.09, "RPBE": -1.01, "BEEF-vdW": -0.98, "r²SCAN+rVV10": -1.15, "range": "0.17 eV, 16% of their mean size", "signs": "agree"}, "in_rev-vdW-DF2": {"move_off_the_site_Å": 0.36, "height_over_the_clean_face's_outermost_atoms_Å": -0.33, "nearest_neighbours_Å": {"Ru": [2.68, 2.68, 2.68, 2.68, 2.76, 2.76, 2.84, 2.84, 3.0, 3.0]}, "bader_charge_e": 1.35, "largest_move_of_a_film_atom_Å": 0.13, "it_and_its_neighbours_Å": "Sc 0.00 0.00 -0.33; Ru -1.43 -2.24 0.02; Ru 1.42 2.24 0.03; Ru -1.43 2.24 0.02; Ru 1.42 -2.24 0.03; Ru 2.74 0.00 -0.68; Ru -2.74 0.00 -0.68; Ru 0.00 -2.14 -2.20; Ru 0.00 2.14 -2.20; Ru 1.36 0.00 -3.00; Ru -1.36 0.00 -3.00"}}, {"site_under_the_outermost_atoms_Å": 3.0, "the_guest_lies": "in the site", "formation_energy_eV": {"rev-vdW-DF2": -0.55, "RPBE": -0.42, "BEEF-vdW": -0.62, "r²SCAN+rVV10": -0.56, "range": "0.20 eV, 37% of their mean size", "signs": "agree"}, "energy_over_that_at_4.6_Å_eV": {"rev-vdW-DF2": -0.2, "RPBE": -0.19, "BEEF-vdW": -0.21, "r²SCAN+rVV10": -0.24, "range": "0.05 eV, 24% of their mean size", "signs": "agree"}, "in_rev-vdW-DF2": {"move_off_the_site_Å": 0.02, "height_over_the_clean_face's_outermost_atoms_Å": -2.98, "nearest_neighbours_Å": {"Ru": [2.69, 2.69, 2.69, 2.69, 2.72, 2.72, 2.73, 2.73, 2.75, 2.75, 2.77, 2.77]}, "bader_charge_e": 1.34, "largest_move_of_a_film_atom_Å": 0.08, "it_and_its_neighbours_Å": "Sc 0.00 0.00 -2.98; Ru 1.37 2.18 -2.20; Ru 1.37 -2.18 -2.20; Ru -1.37 -2.18 -2.20; Ru -1.37 2.18 -2.20; Ru 0.00 -2.18 -4.61; Ru 0.00 2.18 -4.61; Ru 1.36 0.00 -0.61; Ru -1.36 0.00 -0.61; Ru 2.75 0.00 -2.99; Ru -2.75 0.00 -2.99; Ru -1.38 0.00 -5.38; Ru 1.38 0.00 -5.38"}}, {"site_under_the_outermost_atoms_Å": 4.6, "the_guest_lies": "in the site", "formation_energy_eV": {"rev-vdW-DF2": -0.35, "RPBE": -0.23, "BEEF-vdW": -0.41, "r²SCAN+rVV10": -0.32, "range": "0.18 eV, 55% of their mean size", "signs": "agree"}, "in_rev-vdW-DF2": {"move_off_the_site_Å": 0.02, "height_over_the_clean_face's_outermost_atoms_Å": -4.57, "nearest_neighbours_Å": {"Ru": [2.7, 2.7, 2.7, 2.7, 2.72, 2.72, 2.75, 2.75, 2.77, 2.77, 2.77, 2.77]}, "bader_charge_e": 1.34, "largest_move_of_a_film_atom_Å": 0.07, "it_and_its_neighbours_Å": "Sc 0.00 0.00 -4.57; Ru 1.37 -2.19 -5.37; Ru 1.37 2.19 -5.37; Ru -1.37 -2.19 -5.37; Ru -1.37 2.19 -5.37; Ru 0.00 -2.18 -2.95; Ru 0.00 2.18 -2.95; Ru -2.75 0.00 -4.58; Ru 2.75 0.00 -4.58; Ru 1.37 0.00 -2.17; Ru -1.36 0.00 -6.98; Ru 1.36 0.00 -6.98; Ru -1.37 0.00 -2.16"}}], "run_times": ["rev-vdW-DF2 single points on a crystal at several volumes in VASP, 2 runs (2 atoms): 370 to 442 s each on 16 vCPUs (AMD EPYC).", "RPBE single points on a crystal at several volumes in VASP, 2 runs (2 atoms): 45 to 56 s each on 16 vCPUs (AMD EPYC).", "BEEF-vdW single points on a crystal at several volumes in VASP, 2 runs (2 atoms): 384 to 589 s each on 16 vCPUs (AMD EPYC).", "r²SCAN+rVV10 single points on a crystal at several volumes in VASP, 2 runs (2 atoms): 132 to 231 s each on 16 vCPUs (AMD EPYC).", "a search with the learned potential PET-MAD, 5 runs (60 atoms): 41 to 509 s each on 16 vCPUs (AMD EPYC, Intel Xeon).", "rev-vdW-DF2 relaxation of a slab in VASP, with the learned potential PET-MAD choosing the steps, 7 runs (60 atoms): 1,178 to 1,773 s each on 16 vCPUs (AMD EPYC).", "rev-vdW-DF2 single point on a slab in VASP, with Bader's charges by critic2, 5 runs (60 atoms): 926 to 1,452 s each on 16 vCPUs (AMD EPYC, Intel Xeon).", "RPBE, BEEF-vdW and r²SCAN+rVV10 single points on a slab in VASP, 5 runs (60 atoms): 2,669 to 5,785 s each on 16 vCPUs (AMD EPYC, Intel Xeon).", "rev-vdW-DF2 test for spin in VASP, 5 runs (60 atoms): 1,743 to 3,013 s each on 16 vCPUs (AMD EPYC, Intel Xeon)."]}